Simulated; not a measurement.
{"formula": "Pb2RuCl8", "space_group": "C2/m", "property": "magnetic ground state among collinear orders", "method": {"name": "r²SCAN+rVV10", "program": "dft", "known_error": "On insulators without a U in our tests, it told rightly whether a magnet has a net moment or is an antiferromagnet in 124 of 135, missed measured ordered moments by 0.4 μB on average, and gave an order to 9 of 22 that really have none. Its competing phases and elements may have used any of our builds. Put on one zero, their energies agreed within 0.13 meV per atom in nine of ten, but about one magnetic run in fifty ended in another state."}, "notes": ["The moments are spins alone, and a site's is that within a sphere whose radius is about 0.4 of its atom's shortest bond. That holds only a third to three quarters of a 4d or 5d ion's spin.", "A label such as Cl1 counts that element's sites, in the structure's order.", "The values with spin–orbit coupling rest on a further run, with no atom moved and the spins started along c. All the others leave it out.", "Without a U, the gap in r²SCAN+rVV10 of a compound with moments on an open d shell can be several times too narrow.", "The magnetic orders were compared without spin–orbit coupling, which is strong on Ru, and can change which is lowest."], "caution": "Some of these results are doubtful; see the notes after them.", "structure": {"cell": {"a": 11.675, "b": 8.981, "c": 5.849, "beta": 102.67}, "sites": [["Pb", "4i", 0.3471, 0, 0.1289], ["Ru", "2a", 0, 0, 0], ["Cl", "4i", 0.1268, 0, 0.3543], ["Cl", "4i", 0.4077, 0, 0.6997], ["Cl", "8j", 0.1193, 0.1772, 0.8642]], "relaxed_in": "r²SCAN+rVV10", "starting_structure": "a calculated one from the Alexandria database"}, "values": {"magnetic_order": "antiferromagnetic", "kind_of_order_is_decided_in_this_method": true, "net_moment_μB_per_formula_unit": 0.0, "site_moments_μB": {"Ru": [1.23, -1.23], "Cl1": [0.13, -0.13]}, "with_spin_orbit": {"sizes_of_spin_moments_μB": {"Ru": 1.23}}, "without_it_on_the_same_k_points": {"sizes_of_spin_moments_μB": {"Ru": 1.23}}, "list_of_orders": [{"order": "the ground state's order (spins opposed in all of the Ru–Ru pairs at 5.86 Å and none at 7.37 Å)", "energy_meV_per_magnetic_atom": -9.7}, {"order": "spins opposed in all of the Ru–Ru pairs at 5.86 Å and half at 7.37 Å", "energy_meV_per_magnetic_atom": -8.6}, {"order": "spins opposed in all of the Ru–Ru pairs at 5.86 Å and all at 7.37 Å", "energy_meV_per_magnetic_atom": -7.7}, {"order": "parallel spins", "energy_meV_per_magnetic_atom": 0}]}, "ground_state": {"method": "r²SCAN+rVV10", "program": "dft", "energy_above_hull_meV_per_atom": 43}, "notes_on_the_results": {"notes": ["By their coarse meshes of k-points, the list's energies can be several meV off.", "Spins are opposed in all of the Ru–Ru pairs at 5.85 Å and in none at 7.36 Å. The spins form alternating (001) layers, 5.7 Å apart.", "This is the lowest state found from seven collinear starts. The list's distances and energies, per Ru, are from rougher runs with fewer k-points, on the structure relaxed from parallel spins. With the two compared states relaxed and with the full k-points, this state lies 10.1 meV per Ru below parallel spins. The list leaves out further states, from +0.6 up."]}}